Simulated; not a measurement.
{"formula": "Zr4Ru3Ir", "space_group": "Pmmm", "property": "Mössbauer parameters", "of": {"nucleus": "99Ru"}, "method": {"name": "r²SCAN", "program": "dft", "known_error": "In our tests its isomer shifts missed 11 measured ones by 0.06 mm/s on average, of a range of 1.9."}, "notes": ["The parameters are for atoms at rest. Velocities are for the γ ray of 89.4 keV. The coupling is eQVzz, for the excited level's tabulated quadrupole moment Q of +231 mb (Stone, IAEA, INDC(NDS)-0833, 2021). A site's number counts its element's sites in the structure's order.", "The isomer shift is against Ru metal, from the density at the nucleus by a straight line that is fitted to the measured shifts of 11 sites. Four of those are complex ions, which we calculated in salts of our own choice. We haven't compared this nucleus's calculated couplings with measured ones.", "Spin–orbit coupling is left out, which can move the gradients at and beside Ir. In our tests it moved some heavy elements' by next to nothing, and Bi's in Bi₂Se₃ by over half."], "structure": {"cell": {"a": 3.298, "b": 4.598, "c": 9.189}, "sites": [["Zr", "1a", 0, 0, 0], ["Zr", "1c", 0, 0, 0.5], ["Zr", "2r", 0, 0.5, 0.2481], ["Ru", "1f", 0.5, 0.5, 0], ["Ru", "2s", 0.5, 0, 0.2508], ["Ir", "1h", 0.5, 0.5, 0.5]], "relaxed_in": "r²SCAN", "starting_structure": "a calculated one from the Alexandria database"}, "values": {"sites": {"Ru1": {"isomer_shift_mm_per_s": -0.06, "quadrupole_coupling_mm_per_s": 0.07, "Vzz_1e21_V_per_m2": 0.9, "asymmetry": 0.69, "Vzz_axis": "along a"}, "Ru2": {"isomer_shift_mm_per_s": -0.08, "quadrupole_coupling_mm_per_s": -0.02, "Vzz_1e21_V_per_m2": -0.28, "asymmetry": 0.02, "Vzz_axis": "along a"}}, "mean_isomer_shift_mm_per_s": -0.07}, "ground_state": {"method": "r²SCAN", "program": "dft", "energy_above_hull_meV_per_atom": 27, "magnetic_order": "none"}, "notes_on_the_results": {"notes": ["By Löwdin's projections, Ru1's d orbitals hold 7.44 electrons, and dxy + dx²−y² − (dxz + dyz)/2 − dz² is +0.01, with z along the axis of Vzz; Ru2's d orbitals hold 7.44 electrons, and dxy + dx²−y² − (dxz + dyz)/2 − dz² is 0.00, with z along the axis of Vzz. These counts move charge from anions to cations, so they compare only between sites with like neighbours, and to about 0.03 electron. A positive imbalance makes Vzz more positive, but uneven p orbitals, which aren't counted, often outweigh it."]}, "run_times": {"this_property": ["r²SCAN single point with electric field gradients, 2 runs (8 atoms): 8 s (1,300 k-points) and 31 s (2,808 k-points) on 16 vCPUs.", "r²SCAN single point (8 atoms, 616 k-points): 42 s on 4 vCPUs (Intel Xeon).", "Together these used 13 vCPU-minutes."]}}